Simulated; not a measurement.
{"material": "amorphous Mg₀.₅Zn₀.₅O₀.₇₃N₀.₁₈ on 4H-SiC", "family": "amorphous insulators on GaN and silicon carbide", "design": {"channel": "4H-SiC", "host": "Mg", "guest": "Zn", "share": 0.5, "nitrogen": 0.2}, "what": "one periodic stack of amorphous Mg₀.₅Zn₀.₅O₀.₇₃N₀.₁₈ and 4H-SiC(0001), with two interfaces", "formula": "Mg34Zn34C120H24N14O59Si120", "method": "Quenched from the melt with the learned potential PET-MAD, and partly relaxed in r²SCAN with the channel's inner planes held. The barriers use this stack's line-up, HSE06 edges for the channel, and dielectric-dependent PBE0 edges for the vibrating glass. The channel is two mirrored halves, whose backs are capped with hydrogen and face each other across a gap.", "check_against_measurements": {"summary": "Barriers for holes were compared with 18 photoemission values from three groups, mostly of simple oxides on GaN. A change of insulator within one group's values was 0.63 eV off, against 1.03 eV for predicting no change, but among the metal oxides alone it was hardly better than predicting no change. Barriers for electrons failed the same check (1.6 eV off, no better than no change), and oxynitrides, the interface's own dipole and the other properties are unchecked.", "properties": {"barrier for holes": {"bar": "missed, with an error in a change of 0.63 eV, where 0.5 was allowed and predicting no change gives 1.03", "least_change_taken_as_resolved": "0.65 eV"}}, "failed": {"barrier for electrons": "an error in a change of 1.63 eV, against a bar of 0.50 and 1.60 for predicting no change"}}, "known_limit": "Against 12 measured cases on GaN and SiC, ten of this method's conduction edges were within about 0.8 eV, as often high as low. MgO's was about 3 eV too low, and that of an oxide of Al and Ti 1.5 eV too high. So a change in the barrier for electrons between insulators was no better than predicting none.", "caveats": ["By our own rule, a cell is partly crystallised if its cations' strongest Bragg peak is over half a perfect crystal's. Glassy ones have 0.15 to 0.4 of it, and some lie between.", "The hybrid's gaps of these glasses can miss those of real films by about 2 eV either way. Silica's is 9.9 eV against a measured 8.9 (Afanas'ev and Stesmans, 2000), and MgO's barriers on GaN are 2.3 eV for holes and 0.1 for electrons, against a measured 1.2 and 2.8 (Supardan and colleagues, 2019)."], "quench_ps": 13.8, "partly_crystallised": false, "strongest_bragg_peak_of_the_cations": 0.339, "barriers_ev": {"electrons": null, "holes": null}, "r2scan_gap_at_one_k_point_ev": 0.187, "largest_force_left_ev_angstrom": 0.1, "structure_from_learned_potential": {"lattice_angstrom": [[9.228, 5.328, 0.0], [-9.228, 5.328, 0.0], [0.0, 0.0, 47.798]], "sites_fractional": [["Si", 0.0047, 0.5028, 0.5737], ["Si", 0.1702, 0.8355, 0.5728], ["Si", 0.0024, 0.0045, 0.5742], ["Si", 0.1714, 0.3375, 0.5739], ["Si", 0.337, 0.671, 0.5733], ["Si", 0.335, 0.1704, 0.5726], ["Si", 0.5069, 0.5037, 0.5731], ["Si", 0.6708, 0.8358, 0.5748], ["Si", 0.5044, 0.0035, 0.5725], ["Si", 0.6699, 0.3339, 0.5726], ["Si", 0.8376, 0.6704, 0.5728], ["Si", 0.8398, 0.1714, 0.5745], ["C", 0.1698, 0.6691, 0.5601], ["C", 0.3362, 0.0033, 0.5603], ["C", 0.1684, 0.1699, 0.5604], ["C", 0.3382, 0.5036, 0.5608], ["C", 0.5033, 0.8358, 0.5605], ["C", 0.5031, 0.3353, 0.5601], ["C", 0.6708, 0.6695, 0.5602], ["C", 0.8365, 0.0023, 0.5607], ["C", 0.6708, 0.1689, 0.56], ["C", 0.837, 0.5022, 0.5605], ["C", 0.0039, 0.8378, 0.5605], ["C", 0.0058, 0.3379, 0.5604], ["Si", 0.167, 0.6668, 0.5206], ["Si", 0.3337, 0.0005, 0.5206], ["Si", 0.1663, 0.1671, 0.5207], ["Si", 0.3339, 0.5006, 0.5209], ["Si", 0.5008, 0.8337, 0.5208], ["Si", 0.5005, 0.3336, 0.5205], ["Si", 0.6673, 0.6674, 0.5207], ["Si", 0.8337, 0.0002, 0.5212], ["Si", 0.6675, 0.1669, 0.5207], ["Si", 0.8339, 0.5001, 0.5207], ["Si", 0.0003, 0.8343, 0.5207], ["Si", 0.0009, 0.3339, 0.5209], ["C", 0.1667, 0.5, 0.5076], ["C", 0.3333, 0.8333, 0.5076], ["C", 0.1667, 1.0, 0.5076], ["C", 0.3333, 0.3333, 0.5076], ["C", 0.5, 0.6667, 0.5076], ["C", 0.5, 0.1667, 0.5076], ["C", 0.6667, 0.5, 0.5076], ["C", 0.8333, 0.8333, 0.5076], ["C", 0.6667, 1.0, 0.5076], ["C", 0.8333, 0.3333, 0.5076], ["C", 0.0, 0.6667, 0.5076], ["C", 0.0, 0.1667, 0.5076], ["Si", 0.1667, 0.5, 0.468], ["Si", 0.3333, 0.8333, 0.468], ["Si", 0.1667, 1.0, 0.468], ["Si", 0.3333, 0.3333, 0.468], ["Si", 0.5, 0.6667, 0.468], ["Si", 0.5, 0.1667, 0.468], ["Si", 0.6667, 0.5, 0.468], ["Si", 0.8333, 0.8333, 0.468], ["Si", 0.6667, 1.0, 0.468], ["Si", 0.8333, 0.3333, 0.468], ["Si", 0.0, 0.6667, 0.468], ["Si", 0.0, 0.1667, 0.468], ["C", 0.1667, 0.6667, 0.4548], ["C", 0.3333, 0.0, 0.4548], ["C", 0.1667, 0.1667, 0.4548], ["C", 0.3333, 0.5, 0.4548], ["C", 0.5, 0.8333, 0.4548], ["C", 0.5, 0.3333, 0.4548], ["C", 0.6667, 0.6667, 0.4548], ["C", 0.8333, 0.0, 0.4548], ["C", 0.6667, 0.1667, 0.4548], ["C", 0.8333, 0.5, 0.4548], ["C", 0.0, 0.8333, 0.4548], ["C", 0.0, 0.3333, 0.4548], ["Si", 0.1667, 0.6667, 0.4153], ["Si", 0.3333, 0.0, 0.4153], ["Si", 0.1667, 0.1667, 0.4153], ["Si", 0.3333, 0.5, 0.4153], ["Si", 0.5, 0.8333, 0.4153], ["Si", 0.5, 0.3333, 0.4153], ["Si", 0.6667, 0.6667, 0.4153], ["Si", 0.8333, 0.0, 0.4153], ["Si", 0.6667, 0.1667, 0.4153], ["Si", 0.8333, 0.5, 0.4153], ["Si", 0.0, 0.8333, 0.4153], ["Si", 0.0, 0.3333, 0.4153], ["C", 1.0, 0.5, 0.4022], ["C", 0.1667, 0.8333, 0.4022], ["C", 0.0, 0.0, 0.4022], ["C", 0.1667, 0.3333, 0.4022], ["C", 0.3333, 0.6667, 0.4022], ["C", 0.3333, 0.1667, 0.4022], ["C", 0.5, 0.5, 0.4022], ["C", 0.6667, 0.8333, 0.4022], ["C", 0.5, 1.0, 0.4022], ["C", 0.6667, 0.3333, 0.4022], ["C", 0.8333, 0.6667, 0.4022], ["C", 0.8333, 0.1667, 0.4022], ["Si", 1.0, 0.5, 0.3626], ["Si", 0.1667, 0.8333, 0.3626], ["Si", 0.0, 0.0, 0.3626], ["Si", 0.1667, 0.3333, 0.3626], ["Si", 0.3333, 0.6667, 0.3626], ["Si", 0.3333, 0.1667, 0.3626], ["Si", 0.5, 0.5, 0.3626], ["Si", 0.6667, 0.8333, 0.3626], ["Si", 0.5, 1.0, 0.3626], ["Si", 0.6667, 0.3333, 0.3626], ["Si", 0.8333, 0.6667, 0.3626], ["Si", 0.8333, 0.1667, 0.3626], ["C", 0.1667, 0.6667, 0.3494], ["C", 0.3333, 0.0, 0.3494], ["C", 0.1667, 0.1667, 0.3494], ["C", 0.3333, 0.5, 0.3494], ["C", 0.5, 0.8333, 0.3494], ["C", 0.5, 0.3333, 0.3494], ["C", 0.6667, 0.6667, 0.3494], ["C", 0.8333, 0.0, 0.3494], ["C", 0.6667, 0.1667, 0.3494], ["C", 0.8333, 0.5, 0.3494], ["C", 0.0, 0.8333, 0.3494], ["C", 0.0, 0.3333, 0.3494], ["H", 0.1667, 0.6667, 0.327], ["H", 0.3333, 0.0, 0.327], ["H", 0.1667, 0.1667, 0.327], ["H", 0.3333, 0.5, 0.327], ["H", 0.5, 0.8333, 0.327], ["H", 0.5, 0.3333, 0.327], ["H", 0.6667, 0.6667, 0.327], ["H", 0.8333, 0.0, 0.327], ["H", 0.6667, 0.1667, 0.327], ["H", 0.8333, 0.5, 0.327], ["H", 0.0, 0.8333, 0.327], ["H", 0.0, 0.3333, 0.327], ["Si", 0.0011, 0.5049, 0.0011], ["Si", 0.1658, 0.8353, 0.9998], ["Si", 0.9966, 0.0047, 0.9989], ["Si", 0.161, 0.3364, 0.9998], ["Si", 0.3359, 0.6693, 0.9997], ["Si", 0.3275, 0.1692, 0.9991], ["Si", 0.4985, 0.5039, 0.9999], ["Si", 0.6653, 0.8392, 0.9977], ["Si", 0.4991, 0.0067, 0.9997], ["Si", 0.6677, 0.3387, 0.0003], ["Si", 0.8324, 0.6704, 0.9981], ["Si", 0.832, 0.1737, 0.9998], ["C", 0.1695, 0.6704, 0.0135], ["C", 0.3315, 0.004, 0.0131], ["C", 0.1628, 0.1696, 0.0129], ["C", 0.3313, 0.5015, 0.0135], ["C", 0.5001, 0.8381, 0.0126], ["C", 0.4976, 0.3357, 0.0128], ["C", 0.6661, 0.672, 0.0123], ["C", 0.8308, 0.0037, 0.0126], ["C", 0.6652, 0.1707, 0.0137], ["C", 0.8347, 0.5065, 0.014], ["C", 0.9987, 0.8377, 0.0126], ["C", 0.9976, 0.337, 0.0143], ["Si", 0.1674, 0.6674, 0.0526], ["Si", 0.333, 0.0007, 0.0523], ["Si", 0.1659, 0.1669, 0.0523], ["Si", 0.3329, 0.5001, 0.0525], ["Si", 0.5003, 0.8341, 0.0522], ["Si", 0.4999, 0.3336, 0.0522], ["Si", 0.667, 0.6681, 0.0519], ["Si", 0.8327, 0.0002, 0.0521], ["Si", 0.6666, 0.1676, 0.0526], ["Si", 0.8331, 0.5009, 0.0527], ["Si", 0.9994, 0.8339, 0.052], ["Si", 0.9996, 0.3337, 0.0529], ["C", 0.1667, 0.5, 0.0657], ["C", 0.3333, 0.8333, 0.0657], ["C", 0.1667, 1.0, 0.0657], ["C", 0.3333, 0.3333, 0.0657], ["C", 0.5, 0.6667, 0.0657], ["C", 0.5, 0.1667, 0.0657], ["C", 0.6667, 0.5, 0.0657], ["C", 0.8333, 0.8333, 0.0657], ["C", 0.6667, 1.0, 0.0657], ["C", 0.8333, 0.3333, 0.0657], ["C", 0.0, 0.6667, 0.0657], ["C", 0.0, 0.1667, 0.0657], ["Si", 0.1667, 0.5, 0.1054], ["Si", 0.3333, 0.8333, 0.1054], ["Si", 0.1667, 1.0, 0.1054], ["Si", 0.3333, 0.3333, 0.1054], ["Si", 0.5, 0.6667, 0.1054], ["Si", 0.5, 0.1667, 0.1054], ["Si", 0.6667, 0.5, 0.1054], ["Si", 0.8333, 0.8333, 0.1054], ["Si", 0.6667, 1.0, 0.1054], ["Si", 0.8333, 0.3333, 0.1054], ["Si", 0.0, 0.6667, 0.1054], ["Si", 0.0, 0.1667, 0.1054], ["C", 0.1667, 0.6667, 0.1185], ["C", 0.3333, 0.0, 0.1185], ["C", 0.1667, 0.1667, 0.1185], ["C", 0.3333, 0.5, 0.1185], ["C", 0.5, 0.8333, 0.1185], ["C", 0.5, 0.3333, 0.1185], ["C", 0.6667, 0.6667, 0.1185], ["C", 0.8333, 0.0, 0.1185], ["C", 0.6667, 0.1667, 0.1185], ["C", 0.8333, 0.5, 0.1185], ["C", 0.0, 0.8333, 0.1185], ["C", 0.0, 0.3333, 0.1185], ["Si", 0.1667, 0.6667, 0.158], ["Si", 0.3333, 0.0, 0.158], ["Si", 0.1667, 0.1667, 0.158], ["Si", 0.3333, 0.5, 0.158], ["Si", 0.5, 0.8333, 0.158], ["Si", 0.5, 0.3333, 0.158], ["Si", 0.6667, 0.6667, 0.158], ["Si", 0.8333, 0.0, 0.158], ["Si", 0.6667, 0.1667, 0.158], ["Si", 0.8333, 0.5, 0.158], ["Si", 0.0, 0.8333, 0.158], ["Si", 0.0, 0.3333, 0.158], ["C", 1.0, 0.5, 0.1711], ["C", 0.1667, 0.8333, 0.1711], ["C", 0.0, 0.0, 0.1711], ["C", 0.1667, 0.3333, 0.1711], ["C", 0.3333, 0.6667, 0.1711], ["C", 0.3333, 0.1667, 0.1711], ["C", 0.5, 0.5, 0.1711], ["C", 0.6667, 0.8333, 0.1711], ["C", 0.5, 1.0, 0.1711], ["C", 0.6667, 0.3333, 0.1711], ["C", 0.8333, 0.6667, 0.1711], ["C", 0.8333, 0.1667, 0.1711], ["Si", 1.0, 0.5, 0.2107], ["Si", 0.1667, 0.8333, 0.2107], ["Si", 0.0, 0.0, 0.2107], ["Si", 0.1667, 0.3333, 0.2107], ["Si", 0.3333, 0.6667, 0.2107], ["Si", 0.3333, 0.1667, 0.2107], ["Si", 0.5, 0.5, 0.2107], ["Si", 0.6667, 0.8333, 0.2107], ["Si", 0.5, 1.0, 0.2107], ["Si", 0.6667, 0.3333, 0.2107], ["Si", 0.8333, 0.6667, 0.2107], ["Si", 0.8333, 0.1667, 0.2107], ["C", 0.1667, 0.6667, 0.2239], ["C", 0.3333, 0.0, 0.2239], ["C", 0.1667, 0.1667, 0.2239], ["C", 0.3333, 0.5, 0.2239], ["C", 0.5, 0.8333, 0.2239], ["C", 0.5, 0.3333, 0.2239], ["C", 0.6667, 0.6667, 0.2239], ["C", 0.8333, 0.0, 0.2239], ["C", 0.6667, 0.1667, 0.2239], ["C", 0.8333, 0.5, 0.2239], ["C", 0.0, 0.8333, 0.2239], ["C", 0.0, 0.3333, 0.2239], ["H", 0.1667, 0.6667, 0.2463], ["H", 0.3333, 0.0, 0.2463], ["H", 0.1667, 0.1667, 0.2463], ["H", 0.3333, 0.5, 0.2463], ["H", 0.5, 0.8333, 0.2463], ["H", 0.5, 0.3333, 0.2463], ["H", 0.6667, 0.6667, 0.2463], ["H", 0.8333, 0.0, 0.2463], ["H", 0.6667, 0.1667, 0.2463], ["H", 0.8333, 0.5, 0.2463], ["H", 0.0, 0.8333, 0.2463], ["H", 0.0, 0.3333, 0.2463], ["O", 0.9772, 0.1862, 0.9168], ["Mg", 0.5296, 0.515, 0.6758], ["O", 0.2818, 0.3423, 0.9149], ["N", 0.6722, 0.833, 0.6105], ["Zn", 0.0015, 0.5106, 0.6791], ["O", 0.6305, 0.6335, 0.7581], ["Mg", 0.5003, 0.8694, 0.9403], ["Mg", 0.1628, 0.2083, 0.8444], ["Mg", 0.3696, 0.188, 0.682], ["O", 0.1878, 0.1832, 0.6672], ["O", 0.5202, 0.9296, 0.7603], ["O", 0.5471, 0.7443, 0.7136], ["O", 0.3308, 0.1745, 0.6074], ["N", 0.9118, 0.3786, 0.7102], ["Mg", 0.179, 0.5098, 0.6316], ["Zn", 0.1551, 0.1516, 0.9325], ["Mg", 0.685, 0.3413, 0.6812], ["O", 0.9871, 0.0027, 0.9643], ["O", 0.1304, 0.519, 0.9152], ["Mg", 0.1259, 0.3552, 0.896], ["N", 0.8312, 0.6615, 0.9624], ["O", 0.9147, 0.4824, 0.8167], ["O", 0.8356, 0.1837, 0.9663], ["O", 0.0216, 0.8474, 0.6535], ["Mg", 0.7248, 0.5351, 0.7804], ["Zn", 0.6599, 0.6218, 0.9415], ["Zn", 0.0151, 0.997, 0.6838], ["Mg", 0.0123, 0.8462, 0.9462], ["Mg", 0.7159, 0.6968, 0.8752], ["Zn", 0.6061, 0.8096, 0.7534], ["O", 0.3675, 0.3581, 0.8571], ["Zn", 0.2023, 0.3658, 0.6809], ["Mg", 0.3507, 0.3463, 0.6298], ["O", 0.3912, 0.5463, 0.8114], ["Zn", 0.8685, 0.6886, 0.681], ["Mg", 0.0906, 0.4319, 0.7336], ["O", 0.5024, 0.846, 0.6634], ["N", 0.3431, 0.014, 0.6557], ["N", 0.9596, 0.8406, 0.7107], ["O", 0.2079, 0.8592, 0.8673], ["O", 0.4936, 0.3965, 0.7105], ["O", 0.7988, 0.1766, 0.8139], ["O", 0.2691, 0.4925, 0.7137], ["Mg", 0.7895, 0.5082, 0.8423], ["O", 0.0025, 0.5084, 0.9672], ["Mg", 0.3608, 0.8931, 0.7854], ["O", 0.1065, 0.9654, 0.9131], ["O", 0.5131, 0.3418, 0.6557], ["O", 0.0094, 0.5085, 0.6085], ["Zn", 0.5489, 0.8455, 0.8786], ["Zn", 0.6895, 0.5057, 0.6299], ["Mg", 0.6528, 0.0177, 0.7929], ["Mg", 0.8384, 0.34, 0.6298], ["Zn", 0.5186, 0.0301, 0.6734], ["Zn", 0.0959, 0.8031, 0.735], ["Zn", 0.8656, 0.0452, 0.8859], ["O", 0.5026, 0.0163, 0.9659], ["Zn", 0.3456, 0.8449, 0.6315], ["Mg", 0.4383, 0.387, 0.8192], ["O", 0.3231, 0.8221, 0.9193], ["Zn", 0.3058, 0.986, 0.9004], ["O", 0.7163, 0.8766, 0.7932], ["Mg", 0.3262, 0.519, 0.8517], ["O", 0.4925, 0.5079, 0.9662], ["O", 0.5057, 0.1483, 0.707], ["O", 0.3162, 0.1671, 0.9653], ["N", 0.9784, 0.0232, 0.8565], ["Zn", 0.7968, 0.5231, 0.9009], ["O", 0.6479, 0.5277, 0.8174], ["Zn", 0.5635, 0.3013, 0.736], ["Zn", 0.4954, 0.1708, 0.6286], ["O", 0.1807, 0.3409, 0.6089], ["O", 0.2603, 0.8041, 0.7126], ["O", 0.0104, 0.0097, 0.6094], ["O", 0.0349, 0.3451, 0.6577], ["Mg", 0.9744, 0.3496, 0.941], ["O", 0.171, 0.8341, 0.6073], ["N", 0.6211, 0.5502, 0.9049], ["O", 0.808, 0.3747, 0.9218], ["O", 0.6693, 0.3325, 0.6075], ["Mg", 0.9272, 0.3358, 0.8409], ["O", 0.6497, 0.7877, 0.849], ["O", 0.7028, 0.1929, 0.6604], ["Zn", 0.027, 0.8725, 0.8733], ["O", 0.3613, 0.7051, 0.8645], ["Zn", 0.6199, 0.152, 0.8384], ["O", 0.5131, 0.5012, 0.6077], ["Mg", 0.673, 0.8465, 0.6809], ["Zn", 0.8414, 0.3309, 0.7864], ["Mg", 0.4461, 0.3491, 0.8948], ["Mg", 0.2076, 0.691, 0.8897], ["Mg", 0.8252, 0.0298, 0.9429], ["Mg", 0.8682, 0.2091, 0.6821], ["Zn", 0.2278, 0.5295, 0.7948], ["Mg", 0.1809, 0.6705, 0.9458], ["Mg", 0.351, 0.6947, 0.6913], ["Zn", 0.5076, 0.6761, 0.6285], ["Zn", 0.2534, 0.0973, 0.7817], ["Zn", 0.7798, 0.4503, 0.9563], ["N", 0.8849, 0.6626, 0.8718], ["N", 0.9343, 0.6568, 0.7592], ["Zn", 0.4547, 0.143, 0.9436], ["O", 0.845, 0.6746, 0.6074], ["N", 0.8486, 0.1811, 0.6095], ["O", 0.5041, 0.0065, 0.6073], ["N", 0.6893, 0.3423, 0.7653], ["Mg", 0.5998, 0.6884, 0.8127], ["Zn", 0.4675, 0.5432, 0.7299], ["O", 0.2578, 0.2164, 0.8068], ["Mg", 0.4175, 0.9762, 0.7313], ["O", 0.159, 0.8233, 0.9662], ["Zn", 0.3219, 0.4752, 0.9452], ["O", 0.3643, 0.515, 0.6557], ["O", 0.3433, 0.6684, 0.9653], ["O", 0.6951, 0.6939, 0.662], ["O", 0.1487, 0.3397, 0.9662], ["Zn", 0.8236, 0.7428, 0.74], ["Zn", 0.0334, 0.6336, 0.7907], ["Mg", 0.1777, 0.0007, 0.6294], ["N", 0.6775, 0.9873, 0.9043], ["Zn", 0.1924, 0.8487, 0.6774], ["Zn", 0.8317, 0.9481, 0.8288], ["Zn", 0.686, 0.0108, 0.6237], ["O", 0.2725, 0.9731, 0.7596], ["O", 0.1134, 0.3694, 0.8546], ["O", 0.6628, 0.8521, 0.9633], ["O", 0.176, 0.6626, 0.6594], ["Zn", 0.8571, 0.4672, 0.7388], ["O", 0.23, 0.7179, 0.8036], ["Zn", 0.3136, 0.8255, 0.8397], ["Mg", 0.0085, 0.1785, 0.6314], ["Mg", 0.0081, 0.6725, 0.6305], ["N", 0.8387, 0.5181, 0.659], ["Mg", 0.8416, 0.8328, 0.6307], ["O", 0.4831, 0.9945, 0.8182], ["O", 0.3325, 0.6716, 0.6082], ["N", 0.4731, 0.1745, 0.9051], ["Mg", 0.6726, 0.1979, 0.9003], ["O", 0.0621, 0.4359, 0.7728], ["O", 0.858, 0.0263, 0.6693], ["O", 0.7414, 0.3024, 0.8611]]}, "structure_after_r2scan": {"lattice_angstrom": [[9.228, 5.328, 0.0], [-9.228, 5.328, 0.0], [0.0, 0.0, 47.798]], "sites_fractional": [["Si", 0.0024, 0.4988, 0.5735], ["Si", 0.1675, 0.8317, 0.5727], ["Si", 0.0007, 0.0005, 0.574], ["Si", 0.17, 0.3339, 0.5736], ["Si", 0.3351, 0.6676, 0.5732], ["Si", 0.3327, 0.1663, 0.5726], ["Si", 0.5049, 0.5008, 0.573], ["Si", 0.669, 0.8318, 0.5746], ["Si", 0.5024, 0.0002, 0.5722], ["Si", 0.6678, 0.331, 0.5728], ["Si", 0.8359, 0.6664, 0.5728], ["Si", 0.8375, 0.1681, 0.5744], ["C", 0.1679, 0.6658, 0.5601], ["C", 0.3343, 0.9999, 0.5602], ["C", 0.1669, 0.1665, 0.5603], ["C", 0.3366, 0.5009, 0.5608], ["C", 0.5016, 0.8328, 0.5604], ["C", 0.501, 0.3323, 0.5602], ["C", 0.6694, 0.6663, 0.5601], ["C", 0.8348, 0.9995, 0.5607], ["C", 0.6689, 0.1664, 0.56], ["C", 0.8351, 0.4989, 0.5605], ["C", 0.0018, 0.8344, 0.5604], ["C", 0.0041, 0.3345, 0.5604], ["Si", 0.1668, 0.6662, 0.5206], ["Si", 0.3334, 1.0, 0.5206], ["Si", 0.166, 0.1665, 0.5207], ["Si", 0.3337, 0.5002, 0.5209], ["Si", 0.5005, 0.8331, 0.5208], ["Si", 0.5002, 0.3331, 0.5206], ["Si", 0.6672, 0.6669, 0.5207], ["Si", 0.8335, 0.9997, 0.5212], ["Si", 0.6672, 0.1665, 0.5207], ["Si", 0.8336, 0.4995, 0.5208], ["Si", 1.0, 0.8337, 0.5207], ["Si", 0.0007, 0.3333, 0.5209], ["C", 0.1667, 0.5, 0.5076], ["C", 0.3333, 0.8333, 0.5076], ["C", 0.1667, 1.0, 0.5076], ["C", 0.3333, 0.3333, 0.5076], ["C", 0.5, 0.6667, 0.5076], ["C", 0.5, 0.1667, 0.5076], ["C", 0.6667, 0.5, 0.5076], ["C", 0.8333, 0.8333, 0.5076], ["C", 0.6667, 1.0, 0.5076], ["C", 0.8333, 0.3333, 0.5076], ["C", 0.0, 0.6667, 0.5076], ["C", 0.0, 0.1667, 0.5076], ["Si", 0.1667, 0.5, 0.468], ["Si", 0.3333, 0.8333, 0.468], ["Si", 0.1667, 1.0, 0.468], ["Si", 0.3333, 0.3333, 0.468], ["Si", 0.5, 0.6667, 0.468], ["Si", 0.5, 0.1667, 0.468], ["Si", 0.6667, 0.5, 0.468], ["Si", 0.8333, 0.8333, 0.468], ["Si", 0.6667, 1.0, 0.468], ["Si", 0.8333, 0.3333, 0.468], ["Si", 0.0, 0.6667, 0.468], ["Si", 0.0, 0.1667, 0.468], ["C", 0.1667, 0.6667, 0.4548], ["C", 0.3333, 0.0, 0.4548], ["C", 0.1667, 0.1667, 0.4548], ["C", 0.3333, 0.5, 0.4548], ["C", 0.5, 0.8333, 0.4548], ["C", 0.5, 0.3333, 0.4548], ["C", 0.6667, 0.6667, 0.4548], ["C", 0.8333, 0.0, 0.4548], ["C", 0.6667, 0.1667, 0.4548], ["C", 0.8333, 0.5, 0.4548], ["C", 0.0, 0.8333, 0.4548], ["C", 0.0, 0.3333, 0.4548], ["Si", 0.1667, 0.6667, 0.4153], ["Si", 0.3333, 0.0, 0.4153], ["Si", 0.1667, 0.1667, 0.4153], ["Si", 0.3333, 0.5, 0.4153], ["Si", 0.5, 0.8333, 0.4153], ["Si", 0.5, 0.3333, 0.4153], ["Si", 0.6667, 0.6667, 0.4153], ["Si", 0.8333, 0.0, 0.4153], ["Si", 0.6667, 0.1667, 0.4153], ["Si", 0.8333, 0.5, 0.4153], ["Si", 0.0, 0.8333, 0.4153], ["Si", 0.0, 0.3333, 0.4153], ["C", 1.0, 0.5, 0.4022], ["C", 0.1667, 0.8333, 0.4022], ["C", 0.0, 0.0, 0.4022], ["C", 0.1667, 0.3333, 0.4022], ["C", 0.3333, 0.6667, 0.4022], ["C", 0.3333, 0.1667, 0.4022], ["C", 0.5, 0.5, 0.4022], ["C", 0.6667, 0.8333, 0.4022], ["C", 0.5, 1.0, 0.4022], ["C", 0.6667, 0.3333, 0.4022], ["C", 0.8333, 0.6667, 0.4022], ["C", 0.8333, 0.1667, 0.4022], ["Si", 1.0, 0.5, 0.3626], ["Si", 0.1667, 0.8333, 0.3626], ["Si", 0.0, 0.0, 0.3626], ["Si", 0.1667, 0.3333, 0.3626], ["Si", 0.3333, 0.6667, 0.3626], ["Si", 0.3333, 0.1667, 0.3626], ["Si", 0.5, 0.5, 0.3626], ["Si", 0.6667, 0.8333, 0.3626], ["Si", 0.5, 1.0, 0.3626], ["Si", 0.6667, 0.3333, 0.3626], ["Si", 0.8333, 0.6667, 0.3626], ["Si", 0.8333, 0.1667, 0.3626], ["C", 0.1667, 0.6667, 0.3494], ["C", 0.3333, 0.0, 0.3494], ["C", 0.1667, 0.1667, 0.3494], ["C", 0.3333, 0.5, 0.3494], ["C", 0.5, 0.8333, 0.3494], ["C", 0.5, 0.3333, 0.3494], ["C", 0.6667, 0.6667, 0.3494], ["C", 0.8333, 0.0, 0.3494], ["C", 0.6667, 0.1667, 0.3494], ["C", 0.8333, 0.5, 0.3494], ["C", 0.0, 0.8333, 0.3494], ["C", 0.0, 0.3333, 0.3494], ["H", 0.1667, 0.6667, 0.327], ["H", 0.3333, 0.0, 0.327], ["H", 0.1667, 0.1667, 0.327], ["H", 0.3333, 0.5, 0.327], ["H", 0.5, 0.8333, 0.327], ["H", 0.5, 0.3333, 0.327], ["H", 0.6667, 0.6667, 0.327], ["H", 0.8333, 0.0, 0.327], ["H", 0.6667, 0.1667, 0.327], ["H", 0.8333, 0.5, 0.327], ["H", 0.0, 0.8333, 0.327], ["H", 0.0, 0.3333, 0.327], ["Si", 0.0026, 0.4998, 0.0013], ["Si", 0.164, 0.83, 0.9997], ["Si", 0.9961, 0.0009, 0.9989], ["Si", 0.161, 0.3325, 0.9999], ["Si", 0.3354, 0.6653, 0.9998], ["Si", 0.3246, 0.1624, 0.9989], ["Si", 0.4974, 0.5018, 0.9997], ["Si", 0.6638, 0.8355, 0.998], ["Si", 0.4953, 0.9996, 0.9995], ["Si", 0.664, 0.3326, 0.0073], ["Si", 0.8296, 0.6679, 0.9982], ["Si", 0.8328, 0.1688, 0.9999], ["C", 0.1681, 0.6662, 0.0135], ["C", 0.3299, 0.9993, 0.0128], ["C", 0.1626, 0.1662, 0.0128], ["C", 0.3309, 0.4979, 0.0133], ["C", 0.499, 0.8346, 0.0127], ["C", 0.4958, 0.3319, 0.0124], ["C", 0.6647, 0.6684, 0.0123], ["C", 0.8303, 0.0002, 0.0126], ["C", 0.6639, 0.1655, 0.0133], ["C", 0.833, 0.5015, 0.0129], ["C", 0.9974, 0.8334, 0.0124], ["C", 0.997, 0.3328, 0.0142], ["Si", 0.1678, 0.6667, 0.0526], ["Si", 0.332, 0.9992, 0.0522], ["Si", 0.1654, 0.1658, 0.0522], ["Si", 0.3328, 0.4999, 0.0525], ["Si", 0.4996, 0.8332, 0.0522], ["Si", 0.4985, 0.3328, 0.0531], ["Si", 0.6666, 0.6681, 0.052], ["Si", 0.833, 0.9997, 0.0521], ["Si", 0.6662, 0.1657, 0.0533], ["Si", 0.8338, 0.5008, 0.0533], ["Si", 0.9993, 0.8338, 0.052], ["Si", 0.0, 0.333, 0.0529], ["C", 0.1667, 0.5, 0.0657], ["C", 0.3333, 0.8333, 0.0657], ["C", 0.1667, 1.0, 0.0657], ["C", 0.3333, 0.3333, 0.0657], ["C", 0.5, 0.6667, 0.0657], ["C", 0.5, 0.1667, 0.0657], ["C", 0.6667, 0.5, 0.0657], ["C", 0.8333, 0.8333, 0.0657], ["C", 0.6667, 1.0, 0.0657], ["C", 0.8333, 0.3333, 0.0657], ["C", 0.0, 0.6667, 0.0657], ["C", 0.0, 0.1667, 0.0657], ["Si", 0.1667, 0.5, 0.1054], ["Si", 0.3333, 0.8333, 0.1054], ["Si", 0.1667, 1.0, 0.1054], ["Si", 0.3333, 0.3333, 0.1054], ["Si", 0.5, 0.6667, 0.1054], ["Si", 0.5, 0.1667, 0.1054], ["Si", 0.6667, 0.5, 0.1054], ["Si", 0.8333, 0.8333, 0.1054], ["Si", 0.6667, 1.0, 0.1054], ["Si", 0.8333, 0.3333, 0.1054], ["Si", 0.0, 0.6667, 0.1054], ["Si", 0.0, 0.1667, 0.1054], ["C", 0.1667, 0.6667, 0.1185], ["C", 0.3333, 0.0, 0.1185], ["C", 0.1667, 0.1667, 0.1185], ["C", 0.3333, 0.5, 0.1185], ["C", 0.5, 0.8333, 0.1185], ["C", 0.5, 0.3333, 0.1185], ["C", 0.6667, 0.6667, 0.1185], ["C", 0.8333, 0.0, 0.1185], ["C", 0.6667, 0.1667, 0.1185], ["C", 0.8333, 0.5, 0.1185], ["C", 0.0, 0.8333, 0.1185], ["C", 0.0, 0.3333, 0.1185], ["Si", 0.1667, 0.6667, 0.158], ["Si", 0.3333, 0.0, 0.158], ["Si", 0.1667, 0.1667, 0.158], ["Si", 0.3333, 0.5, 0.158], ["Si", 0.5, 0.8333, 0.158], ["Si", 0.5, 0.3333, 0.158], ["Si", 0.6667, 0.6667, 0.158], ["Si", 0.8333, 0.0, 0.158], ["Si", 0.6667, 0.1667, 0.158], ["Si", 0.8333, 0.5, 0.158], ["Si", 0.0, 0.8333, 0.158], ["Si", 0.0, 0.3333, 0.158], ["C", 1.0, 0.5, 0.1711], ["C", 0.1667, 0.8333, 0.1711], ["C", 0.0, 0.0, 0.1711], ["C", 0.1667, 0.3333, 0.1711], ["C", 0.3333, 0.6667, 0.1711], ["C", 0.3333, 0.1667, 0.1711], ["C", 0.5, 0.5, 0.1711], ["C", 0.6667, 0.8333, 0.1711], ["C", 0.5, 1.0, 0.1711], ["C", 0.6667, 0.3333, 0.1711], ["C", 0.8333, 0.6667, 0.1711], ["C", 0.8333, 0.1667, 0.1711], ["Si", 1.0, 0.5, 0.2107], ["Si", 0.1667, 0.8333, 0.2107], ["Si", 0.0, 0.0, 0.2107], ["Si", 0.1667, 0.3333, 0.2107], ["Si", 0.3333, 0.6667, 0.2107], ["Si", 0.3333, 0.1667, 0.2107], ["Si", 0.5, 0.5, 0.2107], ["Si", 0.6667, 0.8333, 0.2107], ["Si", 0.5, 1.0, 0.2107], ["Si", 0.6667, 0.3333, 0.2107], ["Si", 0.8333, 0.6667, 0.2107], ["Si", 0.8333, 0.1667, 0.2107], ["C", 0.1667, 0.6667, 0.2239], ["C", 0.3333, 0.0, 0.2239], ["C", 0.1667, 0.1667, 0.2239], ["C", 0.3333, 0.5, 0.2239], ["C", 0.5, 0.8333, 0.2239], ["C", 0.5, 0.3333, 0.2239], ["C", 0.6667, 0.6667, 0.2239], ["C", 0.8333, 0.0, 0.2239], ["C", 0.6667, 0.1667, 0.2239], ["C", 0.8333, 0.5, 0.2239], ["C", 0.0, 0.8333, 0.2239], ["C", 0.0, 0.3333, 0.2239], ["H", 0.1667, 0.6667, 0.2463], ["H", 0.3333, 0.0, 0.2463], ["H", 0.1667, 0.1667, 0.2463], ["H", 0.3333, 0.5, 0.2463], ["H", 0.5, 0.8333, 0.2463], ["H", 0.5, 0.3333, 0.2463], ["H", 0.6667, 0.6667, 0.2463], ["H", 0.8333, 0.0, 0.2463], ["H", 0.6667, 0.1667, 0.2463], ["H", 0.8333, 0.5, 0.2463], ["H", 0.0, 0.8333, 0.2463], ["H", 0.0, 0.3333, 0.2463], ["O", 0.9736, 0.172, 0.9166], ["Mg", 0.5243, 0.5058, 0.6767], ["O", 0.2783, 0.3282, 0.9147], ["N", 0.6704, 0.8266, 0.6104], ["Zn", 0.9976, 0.4946, 0.6799], ["O", 0.6242, 0.5953, 0.7592], ["Mg", 0.4977, 0.8562, 0.9403], ["Mg", 0.1612, 0.1833, 0.8452], ["Mg", 0.363, 0.1652, 0.681], ["O", 0.1811, 0.1605, 0.6678], ["O", 0.5094, 0.8939, 0.7589], ["O", 0.546, 0.7059, 0.7126], ["O", 0.3265, 0.1667, 0.6074], ["N", 0.9322, 0.361, 0.711], ["Mg", 0.1742, 0.5001, 0.6313], ["Zn", 0.1509, 0.1378, 0.9317], ["Mg", 0.6696, 0.343, 0.6801], ["O", 0.9869, 0.9969, 0.9642], ["O", 0.1261, 0.5045, 0.9154], ["Mg", 0.1227, 0.3411, 0.896], ["N", 0.8284, 0.6598, 0.9622], ["O", 0.9119, 0.4453, 0.8164], ["O", 0.8321, 0.1754, 0.9663], ["O", 0.0163, 0.8365, 0.6539], ["Mg", 0.7188, 0.4934, 0.7799], ["Zn", 0.6545, 0.6153, 0.9402], ["Zn", 0.0074, 0.9758, 0.6848], ["Mg", 0.0131, 0.8423, 0.9462], ["Mg", 0.7207, 0.6812, 0.8727], ["Zn", 0.6018, 0.7766, 0.7526], ["O", 0.3648, 0.3327, 0.8572], ["Zn", 0.1929, 0.3428, 0.68], ["Mg", 0.351, 0.3419, 0.6291], ["O", 0.3907, 0.5186, 0.8115], ["Zn", 0.8674, 0.6746, 0.6811], ["Mg", 0.1026, 0.3994, 0.7348], ["O", 0.5004, 0.8287, 0.6649], ["N", 0.3395, 0.9963, 0.655], ["N", 0.9523, 0.8173, 0.7119], ["O", 0.2077, 0.8415, 0.8665], ["O", 0.5427, 0.3904, 0.7086], ["O", 0.7981, 0.1346, 0.8147], ["O", 0.2785, 0.4513, 0.7146], ["Mg", 0.7875, 0.4762, 0.8416], ["O", 0.0043, 0.5019, 0.9671], ["Mg", 0.3542, 0.857, 0.7853], ["O", 0.1038, 0.9508, 0.9124], ["O", 0.5011, 0.3292, 0.6549], ["O", 0.006, 0.5009, 0.6082], ["Zn", 0.5494, 0.8217, 0.8785], ["Zn", 0.6867, 0.5035, 0.6301], ["Mg", 0.6463, 0.9877, 0.7912], ["Mg", 0.8328, 0.3339, 0.6303], ["Zn", 0.5162, 0.0144, 0.6729], ["Zn", 0.0865, 0.7704, 0.7353], ["Zn", 0.8638, 0.024, 0.8862], ["O", 0.5007, 0.0076, 0.9656], ["Zn", 0.339, 0.8364, 0.6299], ["Mg", 0.435, 0.3576, 0.8196], ["O", 0.3207, 0.8082, 0.9187], ["Zn", 0.3044, 0.9704, 0.8993], ["O", 0.712, 0.8475, 0.7899], ["Mg", 0.3299, 0.4972, 0.852], ["O", 0.4922, 0.4995, 0.9659], ["O", 0.4751, 0.1073, 0.7079], ["O", 0.3154, 0.1604, 0.9651], ["N", 0.9728, 0.9991, 0.8563], ["Zn", 0.7814, 0.5023, 0.8989], ["O", 0.6449, 0.4939, 0.8166], ["Zn", 0.5747, 0.252, 0.7355], ["Zn", 0.492, 0.1625, 0.6281], ["O", 0.1795, 0.3354, 0.6086], ["O", 0.2476, 0.7665, 0.712], ["O", 0.0077, 0.0034, 0.6092], ["O", 0.0316, 0.3299, 0.657], ["Mg", 0.9765, 0.3362, 0.9418], ["O", 0.1657, 0.8279, 0.6071], ["N", 0.6145, 0.5416, 0.9035], ["O", 0.8022, 0.3596, 0.9225], ["O", 0.6661, 0.3284, 0.6076], ["Mg", 0.9229, 0.3019, 0.8415], ["O", 0.6467, 0.7673, 0.8466], ["O", 0.6956, 0.1887, 0.6624], ["Zn", 0.0239, 0.8493, 0.8722], ["O", 0.359, 0.6815, 0.865], ["Zn", 0.6179, 0.1167, 0.8386], ["O", 0.5102, 0.4981, 0.6077], ["Mg", 0.6713, 0.8282, 0.6814], ["Zn", 0.851, 0.2948, 0.7866], ["Mg", 0.4438, 0.3344, 0.8952], ["Mg", 0.2051, 0.6742, 0.8894], ["Mg", 0.8212, 0.0189, 0.943], ["Mg", 0.863, 0.1953, 0.6819], ["Zn", 0.2205, 0.4954, 0.7968], ["Mg", 0.1834, 0.663, 0.9457], ["Mg", 0.3498, 0.6662, 0.6902], ["Zn", 0.5057, 0.6727, 0.6291], ["Zn", 0.2452, 0.06, 0.7831], ["Zn", 0.8266, 0.4908, 0.9504], ["N", 0.8856, 0.6379, 0.8693], ["N", 0.9291, 0.6241, 0.7599], ["Zn", 0.4436, 0.1252, 0.9427], ["O", 0.8433, 0.6682, 0.6073], ["N", 0.8445, 0.1765, 0.6096], ["O", 0.5023, 0.001, 0.6071], ["N", 0.6969, 0.3041, 0.7655], ["Mg", 0.6012, 0.6601, 0.8107], ["Zn", 0.4749, 0.5051, 0.7304], ["O", 0.2544, 0.1863, 0.8071], ["Mg", 0.3986, 0.936, 0.7314], ["O", 0.1561, 0.8139, 0.966], ["Zn", 0.3209, 0.4623, 0.945], ["O", 0.3582, 0.5064, 0.6566], ["O", 0.3439, 0.6628, 0.9654], ["O", 0.6906, 0.6772, 0.6605], ["O", 0.1468, 0.335, 0.9662], ["Zn", 0.8189, 0.7133, 0.7417], ["Zn", 0.0275, 0.6059, 0.7921], ["Mg", 0.1728, 0.9924, 0.6301], ["N", 0.6745, 0.9684, 0.9041], ["Zn", 0.1942, 0.8297, 0.6772], ["Zn", 0.8245, 0.9357, 0.8282], ["Zn", 0.6841, 0.0033, 0.6228], ["O", 0.2586, 0.9334, 0.7605], ["O", 0.114, 0.3481, 0.8544], ["O", 0.6613, 0.844, 0.9636], ["O", 0.1678, 0.6473, 0.6582], ["Zn", 0.8659, 0.4372, 0.7396], ["O", 0.2236, 0.6842, 0.8042], ["Zn", 0.3131, 0.801, 0.8398], ["Mg", 0.0058, 0.1712, 0.63], ["Mg", 0.0059, 0.6633, 0.6305], ["N", 0.8389, 0.507, 0.6588], ["Mg", 0.8397, 0.825, 0.6306], ["O", 0.4805, 0.964, 0.8171], ["O", 0.3303, 0.6662, 0.6082], ["N", 0.4717, 0.1602, 0.9042], ["Mg", 0.6692, 0.1778, 0.9004], ["O", 0.062, 0.3912, 0.7735], ["O", 0.8516, 0.0095, 0.6708], ["O", 0.7383, 0.2713, 0.8609]]}, "definitions": "The barrier for holes is the channel's valence edge less the insulator's, and that for electrons is the insulator's conduction edge less the channel's. By our own rule, the glass's valence edge passes over one filled level for every 20 anions, which in oxides usually puts it 0.2 to 0.7 eV under the highest, and with nitrogen can put it further. Its conduction edge passes over up to as many empty levels that are spread over fewer than ten atoms.", "notes_on_the_results": {"why_null": "On GaN, this method put the conduction edge about 3 eV too low for MgO, and 1.5 eV too high for an oxide of Al and Ti, so it gives no barrier for electrons for insulators like those. Most of this design's stacks have no gap, so charge can cross their interfaces and pin the line-up. The mean barriers are left null, as are those of each stack with no gap."}, "run_times": ["r²SCAN and HSE06 on the channel's crystal (8 atoms): 8 s on 16 vCPUs (Intel Xeon).", "melt, quench and vibrations of the glass with PET-MAD, 6 runs (141 atoms): 3,472 to 3,669 s each on 4 vCPUs (AMD EPYC).", "r²SCAN relaxation of the glass in the DFT code, 6 runs (141 atoms): 331 to 997 s each on 16 vCPUs (AMD EPYC, Intel Xeon).", "levels of the glass in the DFT code, once with HSE06 and twice with dielectric-dependent PBE0, 6 runs (141 atoms): 510 to 981 s each on 16 vCPUs (AMD EPYC, Intel Xeon).", "melt and quench of the insulator on the channel with PET-MAD, 10 runs (309 atoms): 770 to 2,402 s each on 16 vCPUs (AMD EPYC, Intel Xeon).", "r²SCAN relaxation of the stack in the DFT code, 10 runs (405 atoms): 262 to 805 s each on 16 vCPUs (AMD EPYC, Intel Xeon)."]}